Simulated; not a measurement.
{"formula": "Zr2Co12P7", "space_group": "P-6", "property": "surface energy and work function", "of": {"face": "(1 1 -2 0)", "terminations": ["CoP, with P at 0.51 Å beneath it as cut", "Co, with Zr2P at 0.16 Å, Co at 0.29 Å, CoP at 0.96 Å and CoP at 1.51 Å beneath it as cut"]}, "method": {"name": "r²SCAN on a slab", "program": "dft", "known_error": "In our r²SCAN tests on four faces of Fe and Ni, work functions were 0.25 to 1.0 eV too low, and Fe's mean surface energy matched measurement; other magnets' are untested."}, "notes": ["The slab was started in the crystal's magnetic order, and no other was tried at the face.", "The surface stress is rough: in our test on one face of a metal, it went from 0.8 to 1.9 N/m with the mesh and the thickness.", "The moments are sizes, for each element's outermost atoms, however deep those lie. Each is within a sphere whose radius is about 0.4 of its atom's shortest bond, so a change in that bond at the face changes the value by that alone.", "The cut breaks 18.4 Co–P (2.11 to 2.52 Å), 18.4 Zr–Co (2.85 to 3.14 Å), 16.6 Co–Co (2.53 to 2.65 Å) and 11.1 Zr–P (2.76 to 2.77 Å) bonds per nm², for the two new faces together.", "The slab's two sides differ, so its energy and stress are their means, and any pair of numbers is in the order of the terminations.", "The slab is bare and stoichiometric. A learned potential (PET-OMat) chose its cut and starting positions, from which r²SCAN relaxed it, with its middle held. A reconstruction may have been missed, and no other thickness was tried.", "The remaining notes are on the crystal's structure and ground state.", "r²SCAN can give a metal moments that are too large, or that the real one lacks, and can choose the wrong order."], "values": {"mean_surface_energy_J_per_m2": 2.42, "work_function_eV": [4.59, 3.75], "mean_tensile_surface_stress_averaged_over_directions_N_per_m": 1.2, "outer_atoms_move_out_from_slab_middle_A": [{"P": -0.15, "Co": -0.07}, {"Co": -0.06}], "moment_within_spheres_of_topmost_atoms_μB": [{"Co": 1.24}, {"Co": 1.35}], "their_moment_within_spheres_in_the_crystal_μB": [{"Co": 0.44}, {"Co": 0.47}]}, "structure": {"cell": {"a": 8.836, "c": 3.546}, "sites": [["Zr", "1a", 0, 0, 0], ["Zr", "1d", "1/3", "2/3", 0.5], ["Co", "3j", 0.1027, 0.3958, 0], ["Co", "3j", 0.3921, 0.2136, 0], ["Co", "3k", 0.0507, 0.7698, 0.5], ["Co", "3k", 0.5348, 0.1003, 0.5], ["P", "1e", "2/3", "1/3", 0], ["P", "3j", 0.0775, 0.6281, 0], ["P", "3k", 0.2588, 0.0419, 0.5]], "relaxed_in": "r²SCAN", "starting_structure": "a calculated one from the Materials Project", "slab": {"atoms": 63, "thickness_A": 13.3, "surface_cell": {"a": 3.55, "b": 15.3, "gamma": 90.0}}}, "ground_state": {"method": "r²SCAN", "program": "dft", "energy_above_hull_meV_per_atom": 0, "magnetic_order": "ferromagnetic"}, "notes_on_the_results": {"notes": ["Another cut of this face gives 2.32 J/m², as the mean of its two sides."]}, "run_times": {"this_property": ["The learned potential PET-OMat, first guess at the structure, which DFT may not use (21 atoms): 7 s on 4 vCPUs (Intel Xeon).", "The learned potential PET-OMat, screening and relaxations of candidate slabs, 4 runs: from 58 s (at most 96 atoms, 1 face) to 3.5 min (at most 96 atoms, 8 faces) on 16 vCPUs (AMD EPYC), summing to 8.9 min.", "r²SCAN relaxation in a fixed cell (105 atoms, 16 k-points, spin-polarised, cell with vacuum, 7 steps): 21 min on 32 vCPUs (Intel Xeon).", "r²SCAN relaxation in a fixed cell, 3 runs (spin-polarised, cell with vacuum): from 4.0 min (42 atoms, 55 k-points, 6 steps) to 20 min (63 atoms, 33 k-points, 6 steps) on 16 vCPUs (Intel Xeon), summing to 32 min.", "r²SCAN single point, 7 runs (spin-polarised): from 3.3 min (21 atoms, 960 k-points) to 27 min (105 atoms, 30 k-points, cell with vacuum) on 16 vCPUs, summing to 64 min.", "Together these used 39 vCPU-hours.", "These runs were for 4 cuts of its faces together."]}}